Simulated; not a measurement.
{"formula": "TlBiF6", "space_group": "P-31c", "property": "band gap", "method": {"name": "HSE06, without phonons or spin–orbit coupling, but for the values that name the coupling", "program": "dft", "known_error": "In our tests on ten halides of Tl or Pb, HSE06 without spin–orbit coupling missed the measured gap by 0.3 eV on average, either way."}, "notes": ["HSE06's band edges were sought on its k-mesh, at points where the ground state's bands lie at or near their edges, and where its own levels pointed to a narrower gap. So a place that symmetry doesn't fix is usually taken from those bands, and is only rough.", "The change that spin–orbit coupling makes to the gap is from HSE06 made self-consistent with it.", "Coordinates of k are in the reciprocal axes of the conventional cell."], "structure": {"cell": {"a": 5.456, "c": 10.717}, "sites": [["Tl", "2b", 0, 0, 0], ["Bi", "2c", "1/3", "2/3", 0.25], ["F", "12i", 0.0151, 0.3241, 0.1227]], "relaxed_in": "r²SCAN", "starting_structure": "a calculated one from the Alexandria database"}, "values": {"band_gap_eV": 3.94, "gap_type": "indirect", "valence_top_at": "M", "conduction_bottom_at": "near k = (0.66, −0.33, 0.43)", "least_direct_gap_eV": 4.16, "least_direct_gap_at": "near k = (0.64, −0.29, 0.35)", "band_gap_with_spin_orbit_eV": 3.75, "least_direct_gap_with_spin_orbit_eV": 3.96}, "ground_state": {"method": "r²SCAN", "program": "dft", "energy_above_hull_meV_per_atom": 77, "band_gap_eV": 2.99, "band_gap_with_spin_orbit_eV": 2.83, "magnetic_order": "none"}, "notes_on_the_results": {"notes": ["The remaining notes are on the crystal's structure and ground state.", "The crystal lies 77 meV per atom above another structure of this formula, one from our own calculations in space group Pmn2_1."]}, "run_times": {"this_property": ["HSE06 single point with band energies, 2 runs (16 atoms): 22 s (18 k-points, bands at 3 k-points) and 46 s (48 k-points, bands at 4 k-points) on 16 vCPUs (Intel Xeon).", "HSE06+SOC single point with band energies (16 atoms, 18 k-points, bands at 3 k-points): 3.8 min on 16 vCPUs (Intel Xeon).", "Together these used 79 vCPU-minutes."]}}